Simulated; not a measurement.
{"what": "The passage of one Sb atom through monolayer 1H-WSe₂ with O in place of one Se of the upper face.", "series": ["Metals through monolayer 1H-WSe₂ with O in place of one Se of the upper face (the metal changes)", "Sb through openings in monolayer 1H-WSe₂ (the opening changes)", "Sb through sheets with O in place of one chalcogen of the upper face (the sheet changes)"], "method": "Plane-wave PAW DFT in our DFT code, with a smooth cutoff about 540 eV, Gaussian smearing of 0.01 eV, a dipole correction and a search for lower electronic states at each minimum and top. Structures, and every value that names no other method, are from r²SCAN+rVV10 on Γ alone, at its own lattice constant. The values of HSE06+rVV10, rev-vdW-DF2, RPBE are single points at those structures, and not their own minima or saddles. HSE06's rVV10 has our DFT code's own fitted damping. RPBE has no dispersion. Each value under energies includes the change that r²SCAN+rVV10 gave on a Γ-centred 3×3 k-mesh. The periodic cell is neutral, with one guest, and the sheet free-standing, with no substrate, metal film or field. Energies are static, with no zero-point or thermal terms, and with collinear spin and no spin–orbit coupling.", "search": "The learned potential PET-MAD-S 1.6 proposed the structures: it dropped the atom on up to ten spots of each face (or of one, where they're alike) and put it at 16 random places in the sheet, all within 2.5 Å of the defect's middle, and relaxed 11 ways through, of which 2 had their minima relaxed in DFT. The minima and tops given here were then relaxed in r²SCAN+rVV10, with every atom free and the cell fixed, the tops by a climbing elastic band. The atom was also dropped into the widest channel in r²SCAN+rVV10 itself. The path is the lowest over all those hops, which may be joined through copies by symmetry. Hops that looked far lower than the highest weren't climbed. No path was tried on which the atom stays behind in place of one of the sheet's, so a lower route may exist.", "lab_check": "The barriers are unchecked, as we found no measured one for a metal's passage through a known opening. Against related measurements, mostly on supported sheets or bulk crystals, r²SCAN+rVV10 missed two of our marks. Taking a top under the free atom's energy plus 0.3 eV as passable, it gave 4 of 5 reported outcomes (3 of them inferred with DFT's help), but not the only one that was blocked, Au at bilayer silica. For K on graphene it gave a binding 46% (0.46 eV) stronger, and a height just over 7% lower, than those on graphite, against marks of 25% and 7%. It met our marks on 6 bond lengths in graphene's holes (1.2% off on average; 4 are EXAFS fits of N-doped carbon powders) and on adatoms' sites and magnetism (5 of 6 right, but not Co's site).", "known_errors": "The search can miss a lower path or minimum. A second one, with other random starts and twice the effort, moved 5 of 58 random cases' barriers by over 0.1 eV: one down by 0.4 eV (53%), and four up by 8 to 14%. Another learned potential led DFT to a barrier over 0.1 eV lower in 2 of 27 (by 4 to 5%), and to such a deeper minimum in 1 of 28 (by 7% of its binding). Cells about twice as large moved 10 barriers by 0.05 eV on average (1.5% of their mean, but 45% of the smallest), and their binding energies by up to 7%, though the cases that depend most on the k-mesh weren't among them. In 4 cases VASP, on the same structures, differed by up to 0.02 eV in the barrier (at most 8%) and up to 0.13 eV in the binding energy (29% of that one).", "definitions": "A minimum counts if the guest has pulled none of the sheet's atoms from its place and lies within 3.3 Å of the defect's axis, or else only where no other was found. A landing is the lowest such one that an atom dropped from that side relaxed into, which can lie within the sheet, or at which the proposed paths stopped at over 2.2 Å from the middle on that side, if the way from there has the same top. A barrier is the path's top over that landing, so it leaves out the energy to get away again afterwards. The binding energy is the free atom's and the empty sheet's, less that of the deepest minimum that counts, which needn't lie on the path. A height is over the sheet's middle plane, as that lies about the atom. The solid metal is rhombohedral Sb.", "empty_sheet": {"cell": "W27Se53O1", "unstrained_lattice_constant_A": 3.299, "faces_are_alike": false, "widest_straight_channel_radius_to_the_nuclei_A": 1.84, "cell_moment_muB": {"r²SCAN+rVV10": 0.0, "HSE06+rVV10": 0.0, "rev-vdW-DF2": 0.0, "RPBE": 0.0}, "highest_filled_and_lowest_empty_level_from_the_upper_vacuum_eV": {"r²SCAN+rVV10": [-5.39, -3.72], "HSE06+rVV10": [-5.61, -3.57]}, "about": "This is the lowest form that was found from starts near the plain cut. One whose atoms have hopped to other sites could be lower.", "largest_move_as_the_opening_relaxed_A": 0.24}, "free_atom_moment_muB": {"r²SCAN+rVV10": 3.0, "HSE06+rVV10": 3.0, "rev-vdW-DF2": 3.0, "RPBE": 3.0}, "outcome": "In r²SCAN+rVV10 the cell's moment is 3 μB at the upper landing and 1 at the top, so the barrier assumes that the spin changes freely on the way.", "energies": {"barrier_from_above_eV": {"r²SCAN+rVV10": 5.31, "HSE06+rVV10": 4.91, "rev-vdW-DF2": 5.04, "RPBE": 5.49}, "barrier_from_below_eV": {"r²SCAN+rVV10": 5.16, "HSE06+rVV10": 4.75, "rev-vdW-DF2": 4.9, "RPBE": 5.54}, "binding_energy_eV": {"r²SCAN+rVV10": 0.39, "HSE06+rVV10": 0.45, "rev-vdW-DF2": 0.43, "RPBE": -0.12}, "top_over_the_free_atom_eV": {"r²SCAN+rVV10": 4.92, "HSE06+rVV10": 4.46, "rev-vdW-DF2": 4.62, "RPBE": 5.62}, "deepest_minimum_over_the_solid_metal_eV": {"r²SCAN+rVV10": 2.4}, "top_over_the_solid_metal_eV": {"r²SCAN+rVV10": 7.71}, "deepest_minimum_over_an_adatom_on_the_perfect_sheet_eV": {"r²SCAN+rVV10": -0.14, "HSE06+rVV10": -0.14, "rev-vdW-DF2": -0.13, "RPBE": 0.04}, "top_over_an_adatom_on_the_perfect_sheet_eV": {"r²SCAN+rVV10": 5.17, "HSE06+rVV10": 4.77, "rev-vdW-DF2": 4.91, "RPBE": 5.54}}, "agreement": {"barrier_from_above": "The 4 functionals span 0.58 eV (11% of r²SCAN+rVV10's value), and agree on the sign.", "binding_energy": "The 4 functionals span 0.57 eV (146% of r²SCAN+rVV10's value), and differ in sign.", "top_over_the_free_atom": "The 4 functionals span 1.16 eV (24% of r²SCAN+rVV10's value), and agree on the sign."}, "rates": {"about": "log₁₀ of the passages a second of an atom at the upper landing, by Arrhenius's law with an assumed, and not calculated, attempt frequency of 10¹³ per second. It leaves out getting away on the far side, and the atom's leaving by easier ways.", "at_100_C": {"r²SCAN+rVV10": -58.7, "HSE06+rVV10": -53.3, "rev-vdW-DF2": -55.1, "RPBE": -61.1, "spread_in_decades": 7.8}, "at_400_C": {"r²SCAN+rVV10": -26.8, "HSE06+rVV10": -23.8, "rev-vdW-DF2": -24.7, "RPBE": -28.1, "spread_in_decades": 4.3}}, "landing_from_above": {"height_A": 4.16, "nearest_neighbours_A": {"O": [3.07]}, "guest_hirshfeld_moment_muB": 2.62, "guest_bader_charge_e": 0.1, "largest_move_of_a_sheet_atom_A": 0.01, "cell_moment_muB": {"r²SCAN+rVV10": 3.0, "HSE06+rVV10": 3.0, "rev-vdW-DF2": 3.0, "RPBE": 3.0}, "highest_filled_and_lowest_empty_level_from_the_upper_vacuum_eV": {"r²SCAN+rVV10": [-5.38, -3.74], "HSE06+rVV10": [-5.63, -3.6]}}, "landing_from_below": {"height_A": -4.85, "nearest_neighbours_A": {"Se": [3.65, 3.67, 3.83]}, "guest_hirshfeld_moment_muB": 2.71, "guest_bader_charge_e": 0.05, "largest_move_of_a_sheet_atom_A": 0.01, "cell_moment_muB": {"r²SCAN+rVV10": 3.0, "HSE06+rVV10": 3.0, "rev-vdW-DF2": 3.0, "RPBE": 3.0}, "highest_filled_and_lowest_empty_level_from_the_upper_vacuum_eV": {"r²SCAN+rVV10": [-5.35, -3.72], "HSE06+rVV10": [-5.58, -3.58]}}, "top_of_the_path": {"height_A": -1.33, "nearest_neighbours_A": {"Se": [2.49, 2.56], "W": [2.62, 2.83, 3.2]}, "guest_hirshfeld_moment_muB": 0.25, "guest_bader_charge_e": 0.44, "sheet_bonds_opened": ["O–W from 2.06 to 3.77 Å", "Se–W from 2.54 to 4.82 Å"], "sheet_bonds_made": ["Se–W from 4.29 to 2.88 Å", "Se–W from 4.23 to 2.64 Å"], "largest_move_of_a_sheet_atom_A": 1.58, "cell_moment_muB": {"r²SCAN+rVV10": 1.0, "HSE06+rVV10": 1.0, "rev-vdW-DF2": 1.0, "RPBE": 1.0}, "highest_filled_and_lowest_empty_level_from_the_upper_vacuum_eV": {"r²SCAN+rVV10": [-4.75, -4.31], "HSE06+rVV10": [-4.93, -4.2]}, "energy_of_bending_the_sheet_alone_eV": 6.85}, "path": {"about": "From above to below, in r²SCAN+rVV10, without the finer mesh. Energies count from the landing from above, and the images' include the smearing's entropy.", "steps": [{"minimum_eV": 0.0, "height_A": 4.16, "nearest_neighbours_A": {"O": [3.07]}}, {"hop": "not climbed, as it looked far lower than the highest"}, {"minimum_eV": 0.95, "height_A": 2.45, "nearest_neighbours_A": {"O": [2.0], "W": [2.82]}}, {"hop": "climbed", "top_eV": 4.72, "images_height_A": [2.45, 2.32, 2.11, 1.9, 1.36, 0.64, -0.02], "images_eV": [0.95, 1.45, 3.13, 3.67, 4.17, 4.72, 4.28], "images_cell_moment_muB": [1.0, 1.0, 1.0, 1.0, 1.0, 1.0, 1.0]}, {"minimum_eV": 4.28, "height_A": -0.02, "nearest_neighbours_A": {"O": [2.05], "Se": [2.53], "W": [2.53, 2.57, 2.98, 3.2]}}, {"hop": "climbed", "top_eV": 5.29, "images_height_A": [-0.02, -0.26, -0.7, -1.33, -2.01, -2.46, -2.66], "images_eV": [4.28, 4.44, 5.0, 5.29, 4.77, 4.25, 4.05], "images_cell_moment_muB": [1.0, 1.0, 1.0, 1.0, 1.0, 1.0, 1.0]}, {"minimum_eV": 4.05, "height_A": -2.66, "nearest_neighbours_A": {"Se": [2.55, 2.65], "W": [2.7]}}, {"hop": "not climbed, as it looked far lower than the highest"}, {"minimum_eV": 0.15, "height_A": -4.85, "nearest_neighbours_A": {"Se": [3.65, 3.67, 3.83]}}], "crosses_this_far_from_the_axis_A": 1.2, "higher_paths_tops_eV": [5.44]}, "structures": {"about": "Cartesian positions in Å, from r²SCAN+rVV10, of the guest and of 24 of the sheet's atoms about its way.", "cell": [[14.846, 8.572, 0.0], [-14.846, 8.572, 0.0], [0.0, 0.0, 17.0]], "empty": ["W 3.28 -1.89 -0.03", "W 1.55 0.89 -0.09", "Se 3.20 0.01 1.63", "Se 3.30 0.01 -1.69", "W 4.93 0.96 0.00", "W -1.55 0.89 -0.09", "O 0.00 0.00 0.94", "Se 0.00 0.00 -1.90", "W -3.29 3.79 0.00", "Se -1.61 2.77 1.63", "Se -1.66 2.85 -1.69", "W 0.00 3.79 -0.03", "Se 1.61 2.77 1.63", "Se 1.66 2.85 -1.69", "W 3.29 3.79 0.00", "Se 4.93 2.85 1.68", "W -3.28 -1.89 -0.03", "Se -1.59 -2.78 1.63", "Se -1.64 -2.86 -1.69", "W 0.00 -1.79 -0.09", "Se 1.59 -2.78 1.63", "Se 1.64 -2.86 -1.69", "Se -3.20 0.01 1.63", "Se -3.30 0.01 -1.69"], "landing_from_above": ["Sb 0.00 0.01 4.00", "W 3.28 -1.89 -0.03", "W 1.55 0.90 -0.10", "Se 3.20 0.01 1.63", "Se 3.30 0.01 -1.70", "W 4.92 0.96 0.00", "W -1.55 0.90 -0.10", "O 0.00 0.00 0.93", "Se 0.00 0.00 -1.91", "W -3.29 3.79 0.00", "Se -1.61 2.76 1.63", "Se -1.66 2.85 -1.70", "W 0.00 3.78 -0.03", "Se 1.61 2.76 1.63", "Se 1.66 2.85 -1.70", "W 3.29 3.79 0.00", "Se 4.93 2.85 1.68", "W -3.28 -1.89 -0.03", "Se -1.59 -2.77 1.63", "Se -1.64 -2.86 -1.70", "W 0.00 -1.79 -0.10", "Se 1.59 -2.77 1.63", "Se 1.64 -2.86 -1.70", "Se -3.20 0.01 1.63", "Se -3.30 0.01 -1.70"], "landing_from_below": ["Sb 0.02 2.36 -4.92", "W 3.28 -1.89 -0.03", "W 1.55 0.89 -0.10", "Se 3.20 0.01 1.63", "Se 3.30 0.01 -1.70", "W 4.92 0.96 0.01", "W -1.55 0.89 -0.10", "O 0.00 0.00 0.94", "Se 0.00 0.00 -1.91", "W -3.29 3.79 0.01", "Se -1.61 2.77 1.63", "Se -1.66 2.85 -1.69", "W 0.00 3.79 -0.03", "Se 1.61 2.77 1.63", "Se 1.67 2.85 -1.69", "W 3.29 3.79 0.01", "Se 4.93 2.85 1.68", "W -3.28 -1.89 -0.03", "Se -1.59 -2.78 1.63", "Se -1.63 -2.86 -1.69", "W 0.00 -1.79 -0.09", "Se 1.59 -2.78 1.63", "Se 1.63 -2.86 -1.69", "Se -3.20 0.01 1.63", "Se -3.30 0.01 -1.70"], "top_of_the_path": ["Sb 0.77 1.21 -1.62", "W 3.35 -1.97 -0.07", "W 2.90 1.69 -0.19", "Se 3.31 -0.04 1.56", "Se 3.65 -0.16 -1.80", "W 5.26 0.70 0.04", "W -1.74 0.73 -0.38", "O -0.27 -0.22 0.53", "Se -0.65 -0.67 -2.44", "W -3.30 3.76 -0.06", "Se -1.54 2.64 1.37", "Se -1.76 2.90 -1.88", "W -0.03 3.96 -0.20", "Se 1.59 2.98 1.50", "Se 1.79 3.53 -1.95", "W 3.31 4.22 0.04", "Se 4.85 2.77 1.63", "W -3.40 -1.96 -0.08", "Se -1.69 -2.82 1.57", "Se -1.88 -3.13 -1.76", "W -0.20 -1.98 -0.27", "Se 1.51 -2.68 1.52", "Se 1.65 -2.91 -1.74", "Se -3.21 -0.03 1.53", "Se -3.58 -0.09 -1.83"]}, "run_times": ["relaxation with r²SCAN+rVV10 in our DFT code (3 atoms): 8 s on 8 vCPUs (AMD EPYC).", "starting structures, relaxed by the learned potential PET-MAD-S 1.6 (81 atoms): 41 s on 4 vCPUs (AMD EPYC).", "r²SCAN+rVV10 relaxations in our DFT code, with searches for lower electronic states, 18 runs (81 to 82 atoms): 166 to 3,200 s each on 16 vCPUs (AMD EPYC, Intel Xeon).", "a search for resting places and paths, by the learned potential PET-MAD-S 1.6 (82 atoms): 1,882 s on 8 vCPUs (AMD EPYC).", "r²SCAN+rVV10 climbing elastic band in our DFT code, with a search for lower electronic states at its top, 4 runs (82 atoms): 1,508 to 4,609 s each on 16 vCPUs (AMD EPYC, Intel Xeon).", "single points in our DFT code, with searches for lower electronic states, by r²SCAN+rVV10, rev-vdW-DF2, RPBE, 5 runs (1 to 82 atoms): 119 to 2,069 s each on 16 vCPUs (AMD EPYC, Intel Xeon).", "HSE06+rVV10 single point in our DFT code, started from r²SCAN+rVV10's, with searches for lower electronic states, 3 runs (82 atoms): 43 to 126 s each on one H100.", "single points in our DFT code, with searches for lower electronic states, by r²SCAN+rVV10 (81 atoms): 374 s on 16 vCPUs (Intel Xeon).", "HSE06+rVV10 single point in our DFT code, started from r²SCAN+rVV10's, with searches for lower electronic states, 2 runs (1 to 81 atoms): 12 to 51 s each on one H200.", "r²SCAN+rVV10 relaxation of the solid metal in our DFT code (2 atoms): 28 s on 8 vCPUs (AMD EPYC)."]}